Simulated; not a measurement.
{"formula": "Cs2KAu3As2", "space_group": "R-3m", "property": "Mössbauer parameters", "of": {"nucleus": "197Au"}, "method": {"name": "r²SCAN+rVV10", "program": "dft", "known_error": "Those of linear gold(I) were 11 to 38% too small, and those of square-planar gold(III) up to 1.9 mm/s off, most of all where the measured one is near zero."}, "notes": ["Spin–orbit coupling is left out, which can move the gradients at and beside Au. In our tests it moved some heavy elements' by next to nothing, and Bi's in Bi₂Se₃ by over half.", "The line was fitted to shifts from −1.47 to +2.45 mm/s, so one outside that range may be further off.", "The remaining notes are on the crystal's structure and ground state.", "The gap in r²SCAN+rVV10 is typically 20 to 30% too narrow, by our tests."], "values": {"sites": {"Au": {"isomer_shift_mm_per_s": null, "quadrupole_splitting_mm_per_s": -5.4, "Vzz_1e21_V_per_m2": -50.7, "asymmetry": 0.17, "Vzz_axis": "towards a neighbouring As"}}}, "structure": {"cell": {"a": 6.469, "c": 20.896}, "sites": [["Cs", "6c", 0, 0, 0.4129], ["K", "3a", 0, 0, 0], ["Au", "9d", 0.5, 0, 0.5], ["As", "6c", 0, 0, 0.2457]], "relaxed_in": "r²SCAN+rVV10", "starting_structure": "a calculated one, made by putting other elements into a structure from the Materials Project or the Crystallography Open Database and relaxing it with the learned potential PET-OMat"}, "ground_state": {"method": "r²SCAN+rVV10", "program": "dft", "energy_above_hull_meV_per_atom": 61, "magnetic_order": "none"}, "notes_on_the_results": {"notes": ["The parameters are for atoms at rest. Velocities are for the γ ray of 77.3 keV. The splitting has the sign of eQVzz, for the ground level's tabulated quadrupole moment Q of +547 mb (Stone, IAEA, INDC(NDS)-0833, 2021).", "At Au the isomer shift comes out as +3.41 mm/s.", "By Löwdin's projections in the DFT code, Au's d orbitals hold 9.70 electrons, and dxy + dx²−y² − (dxz + dyz)/2 − dz² is +0.16, with z along the axis of Vzz. These counts move charge from anions to cations, so they compare only between sites with like neighbours, and to about 0.03 electron. A positive imbalance makes Vzz more positive, but uneven p orbitals, which aren't counted, often outweigh it.", "The isomer shift is against a source in Pt, from the density at the nucleus by a straight line that is fitted to the measured shifts of 12 sites. It misses those by nearly a fifth of their range, so the shift isn't given as a value."]}, "run_times": {"this_property": ["r²SCAN+rVV10 single point with electric field gradients (8 atoms, 196 k-points): 25 s on 4 vCPUs (Intel Xeon).", "r²SCAN+rVV10 single point (8 atoms, 196 k-points): 29 s on 4 vCPUs (Intel Xeon).", "Together these used 3.6 vCPU-minutes."]}}